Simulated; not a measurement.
{"formula": "YScNi2Bi2", "space_group": "Pm", "property": "relaxed structure and formation energy", "method": {"name": "r²SCAN", "program": "dft", "known_error": "On compounds other than oxides and halides in our tests, it missed measured formation enthalpies by 0.06 eV per atom and volumes by 1.6% on average. Its competing phases and elements may have used any of our builds. Put on one zero, their energies agreed within 0.13 meV per atom in nine of ten, but about one magnetic run in fifty ended in another state."}, "notes": ["A learned potential took the relaxation's first steps, and DFT finished it. No distortion of lower symmetry was looked for, except any that an order of spins or orbitals brings, so the crystal may be unstable against one.", "The values with spin–orbit coupling rest on a further run, with no atom moved. All the others leave it out. In our tests on four compounds of Pb, formation energies lay 0.12 eV per atom below measured enthalpies on average without the coupling, and 0.03 below with it.", "The hull is built from a list of measured and predicted phases of these elements, in the same method. Most of those were relaxed by a learned potential and then loosely by DFT, which in a few left the potential's cell as it was.", "In our tests the cohesive energies of 22 transition metals missed by 0.4 eV per atom on average, and a compound carries its elements' errors in proportion.", "Without spin–orbit coupling, which lowers free atoms of Tl, Pb, Bi and Po, the cohesive energy is too high.", "A label such as Y1 counts that element's sites, in the structure's order.", "Our list of phases has no other structure of this formula, so none was compared.", "Its band edges weren't searched for again with spin–orbit coupling, so its gap with that may be too wide. Its two gaps alone don't show whether spin–orbit coupling has inverted the bands.", "Without spin–orbit coupling, the gap in r²SCAN of a compound of Pb, Bi or Po can be far wider than the real one, as it is in PbTe and Bi₂Te₃."], "caution": "Some of these results are doubtful; see the notes after them.", "values": {"formation_energy_eV_per_atom": -0.718, "energy_above_hull_meV_per_atom": 11, "cohesive_energy_eV_per_atom": 4.39, "band_gap_eV": 0.27, "gap_is_direct": true, "least_direct_gap_eV": 0.27, "density_g_per_cm3": 8.74, "volume_Å3_per_atom": 21.18, "magnetic_order": "none", "formation_energy_with_spin_orbit_eV_per_atom": -0.677, "band_gap_with_spin_orbit_eV": 0.2, "least_direct_gap_with_spin_orbit_eV": 0.2, "dimensions_of_bonding": 3, "is_polar": true, "nearest_neighbours_Å": {"Ni–Bi": 2.65, "Sc–Ni": 2.66, "Y–Ni": 2.74}, "neighbours": {"Y1, Y2, Y3 and Y4": "4 Ni at 2.74 to 2.82 Å and 6 Bi at 3.15 to 3.24 Å", "Sc1, Sc2, Sc3 and Sc4": "4 Ni at 2.66 to 2.72 Å and 6 Bi at 3.10 to 3.19 Å", "Ni1": "4 Y (1 at 2.74, 2 at 2.75 and 1 at 2.76 Å) and 4 Bi (2 at 2.78, 1 at 2.79 and 1 at 2.83 Å)", "Ni2, Ni4 and Ni8": "4 Bi at 2.65 to 2.76 Å, 3 Sc at 2.70 to 2.72 Å and 1 Y at 2.80 to 2.82 Å", "Ni3, Ni5 and Ni7": "4 Bi at 2.67 to 2.80 Å, 2 Sc at 2.68 to 2.72 Å and 2 Y at 2.77 to 2.80 Å", "Ni6": "1 Sc at 2.66 Å, 4 Bi (2 at 2.73, 1 at 2.75 and 1 at 2.90 Å) and 3 Y (2 at 2.76 and 1 at 2.78 Å)", "Bi1 and Bi6": "4 Ni at 2.65 to 2.76 Å, 2 Y at 3.15 to 3.20 Å and 4 Sc at 3.12 to 3.17 Å", "Bi2": "4 Ni (1 at 2.67, 2 at 2.73 and 1 at 2.79 Å), 2 Sc at 3.13 Å and 4 Y (1 at 3.17, 1 at 3.19 and 2 at 3.20 Å)", "Bi3": "4 Ni (1 at 2.66, 1 at 2.67 and 2 at 2.71 Å), 5 Sc (1 at 3.10, 2 at 3.16 and 2 at 3.17 Å) and 1 Y at 3.18 Å", "Bi4 and Bi8": "4 Ni at 2.69 to 2.90 Å, 3 Sc at 3.12 to 3.13 Å and 3 Y at 3.21 to 3.23 Å", "Bi5": "4 Ni (1 at 2.76, 1 at 2.77 and 2 at 2.78 Å), 1 Sc at 3.12 Å and 5 Y (4 at 3.17 and 1 at 3.24 Å)", "Bi7": "4 Ni (2 at 2.78, 1 at 2.79 and 1 at 2.80 Å), 4 Y (2 at 3.16 and 2 at 3.17 Å) and 2 Sc at 3.17 and 3.19 Å"}, "lowest_mixture_of_other_formulas": [{"formula": "ScNiBi", "space_group": "F-43m", "share_of_atoms": 0.5, "formation_energy_eV_per_atom": -0.703, "structure_is_from": "the Materials Project"}, {"formula": "YNiBi", "space_group": "F-43m", "share_of_atoms": 0.5, "formation_energy_eV_per_atom": -0.755, "structure_is_from": "the Materials Project"}], "energy_above_that_mixture_meV_per_atom": 11}, "structure": {"cell": {"a": 8.964, "b": 4.477, "c": 13.432, "beta": 109.42}, "sites": [["Y", "1a", 0, 0, 0], ["Y", "1a", 0.2501, 0, 0.5003], ["Y", "1a", 0.5013, 0, 0.0019], ["Y", "1b", 0.1252, 0.5, 0.7498], ["Sc", "1a", 0.7477, 0, 0.4982], ["Sc", "1b", 0.3762, 0.5, 0.2517], ["Sc", "1b", 0.6244, 0.5, 0.7483], ["Sc", "1b", 0.8742, 0.5, 0.2504], ["Ni", "1a", 0.1876, 0, 0.8754], ["Ni", "1a", 0.4411, 0, 0.3727], ["Ni", "1a", 0.6862, 0, 0.8698], ["Ni", "1a", 0.9307, 0, 0.3728], ["Ni", "1b", 0.0651, 0.5, 0.1322], ["Ni", "1b", 0.3219, 0.5, 0.6273], ["Ni", "1b", 0.5672, 0.5, 0.1327], ["Ni", "1b", 0.805, 0.5, 0.6206], ["Bi", "1a", 0.1252, 0, 0.2517], ["Bi", "1a", 0.3813, 0, 0.7504], ["Bi", "1a", 0.6266, 0, 0.2532], ["Bi", "1a", 0.8667, 0, 0.7448], ["Bi", "1b", 0.2527, 0.5, 0.0053], ["Bi", "1b", 0.5041, 0.5, 0.4978], ["Bi", "1b", 0.7505, 0.5, 0.0001], ["Bi", "1b", 0.9916, 0.5, 0.4966]], "relaxed_in": "r²SCAN", "before_relaxation": {"source": "a calculated one from the Open Quantum Materials Database", "space_group": "Pm", "cell": {"a": 9.027, "b": 4.509, "c": 13.531, "beta": 109.41}, "sites": [["Y", "1a", 0, 0, 0], ["Y", "1a", 0.2502, 0, 0.5001], ["Y", "1a", 0.5012, 0, 0.0017], ["Y", "1b", 0.125, 0.5, 0.7496], ["Sc", "1a", 0.7484, 0, 0.4985], ["Sc", "1b", 0.3764, 0.5, 0.2515], ["Sc", "1b", 0.6246, 0.5, 0.7487], ["Sc", "1b", 0.8747, 0.5, 0.2502], ["Ni", "1a", 0.1875, 0, 0.8751], ["Ni", "1a", 0.4415, 0, 0.3727], ["Ni", "1a", 0.6861, 0, 0.87], ["Ni", "1a", 0.9311, 0, 0.3726], ["Ni", "1b", 0.0653, 0.5, 0.1321], ["Ni", "1b", 0.3214, 0.5, 0.627], ["Ni", "1b", 0.5672, 0.5, 0.1325], ["Ni", "1b", 0.8054, 0.5, 0.621], ["Bi", "1a", 0.1257, 0, 0.2516], ["Bi", "1a", 0.3809, 0, 0.7502], ["Bi", "1a", 0.6269, 0, 0.2532], ["Bi", "1a", 0.867, 0, 0.745], ["Bi", "1b", 0.2526, 0.5, 0.005], ["Bi", "1b", 0.5043, 0.5, 0.4979], ["Bi", "1b", 0.7506, 0.5, 0.0003], ["Bi", "1b", 0.9921, 0.5, 0.4966]]}}, "notes_on_the_results": {"notes": ["With a gap as narrow as this crystal's, r²SCAN can put the wrong valley lowest, as it does in Ge.", "The formation energy is relative to hcp Y (ferromagnetic in r²SCAN, unlike the real metal; the moments lower that metal by about 40 meV per Y atom), hcp Sc (ferromagnetic in r²SCAN, unlike the real metal; the moments lower that metal by about 40 meV per Sc atom), ferromagnetic fcc Ni and rhombohedral Bi.", "No moments survive from a start with parallel spins.", "The band gap is direct, at Γ. The conduction bands are as low at the zone-boundary point k = (0, 0.5, 0.5), to within 0.01 eV. Here k is in the reciprocal axes of the conventional cell."]}, "run_times": {"relaxation_and_ground_state": ["The learned potential PET-OMat, first guess at the structure, which DFT may not use (24 atoms): 10 s on 4 vCPUs (AMD EPYC).", "r²SCAN single point, 3 runs (24 atoms): from 31 s (24 k-points) to 2.0 min (18 k-points, spin-polarised) on 4 vCPUs (Intel Xeon), summing to 3.1 min.", "r²SCAN single point, 3 runs (24 atoms): from 23 s (24 k-points, spin-polarised, light settings) to 33 s (72 k-points) on 16 vCPUs (Intel Xeon), summing to 83 s.", "r²SCAN relaxation (24 atoms, 48 k-points, 4 steps): 28 s on 16 vCPUs (Intel Xeon).", "r²SCAN single point with band energies, 2 runs (24 atoms, 48 k-points): 50 s (bands at 35 k-points) and 1.7 min (bands at 108 k-points) on 16 vCPUs (Intel Xeon).", "r²SCAN+SOC single point with band energies (24 atoms, 24 k-points, bands at 14 k-points): 87 s on 16 vCPUs (Intel Xeon).", "Together these used 1.8 vCPU-hours."]}}